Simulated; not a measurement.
{"formula": "K2TlBr3", "space_group": "Immm", "property": "refractive index and optical absorption", "method": {"name": "r²SCAN with spin–orbit coupling, by independent particles, with the shift that would give HSE06's gap without the coupling, and without excitons, local fields or phonons", "program": "dft", "known_error": "In our tests it missed 15 measured gaps of compounds of Tl, Pb or Bi by 0.4 eV on average, mostly too low, and eight refractive indices were 4% too high."}, "notes": ["Each transition is smeared by 0.1 eV, which limits how well an onset is placed.", "In our tests on five halides of Tl or Pb, HSE06's gap with the coupling was 0.4 to 1.0 eV narrower than the measured one.", "The remaining notes are on the crystal's structure and ground state.", "Without spin–orbit coupling, the gap in r²SCAN+rVV10 of a halide of Tl or Pb is typically about 10% too narrow.", "With spin–orbit coupling a gap in r²SCAN+rVV10 is usually too narrow, so it needn't be nearer the real one than the gap without."], "values": {"refractive_index_at_long_wavelengths": 1.83, "electronic_permittivity": 3.35, "refractive_index_at_589_nm": 1.89, "refractive_index_at_589_nm_by_polarisation": {"along a": 1.87, "along b": 1.94, "along c": 1.87}, "birefringence_at_long_wavelengths": 0.051, "birefringence_at_589_nm": 0.075, "abbe_number": 18, "onset_of_direct_absorption_at_1_per_μm_eV": 3.96, "onset_above_band_gap_eV": 0.03, "onset_of_direct_absorption_at_10_per_μm_eV": 3.99, "direct_absorption_at_589_nm_per_μm": 0, "efficiency_of_an_ideal_solar_cell_0.5_μm_thick_by_direct_absorption_percent": 0.0}, "structure": {"cell": {"a": 4.626, "b": 6.557, "c": 13.975}, "sites": [["K", "4i", 0, 0, 0.3349], ["Tl", "2a", 0, 0, 0], ["Br", "2d", 0.5, 0, 0.5], ["Br", "4j", 0.5, 0, 0.1705]], "relaxed_in": "r²SCAN+rVV10", "starting_structure": "a calculated one from the Alexandria database"}, "ground_state": {"method": "r²SCAN+rVV10", "program": "dft", "energy_above_hull_meV_per_atom": 11, "magnetic_order": "none"}, "notes_on_the_results": {"notes": ["Every transition is moved up by 0.41 eV, which without the coupling would make the least direct gap 4.47 eV, as in HSE06. The coupling narrows r²SCAN's least direct gap by 0.51 eV, to 3.56 eV, which the shift makes 3.96 eV. It narrows r²SCAN's band gap by 0.50 eV, and the same change turns the 4.44 eV in HSE06 into 3.94 eV.", "All polarisations reach 1 per μm together, at 3.96 eV.", "Up to 11 eV, the mean ε₂, smoothed by 0.1 eV, has peaks of 2.2 at 4.1 eV, 3.9 at 5.3 eV and 3.8 at 8.8 eV.", "Without the coupling, by the same functional and shift, absorption would reach 1 per μm at 4.47 eV, which is 0.03 eV above its band gap of 4.44 eV; the spread between polarisations would be 0.08 eV; the index at 589 nm would be 1.87; the Abbe number would be 20.8; a film's efficiency would be 0.0%."]}, "run_times": {"this_property": ["r²SCAN single point, 2 runs (6 atoms): 8 s (48 k-points) and 12 s (200 k-points) on 4 vCPUs (Intel Xeon).", "r²SCAN single point with band energies, 3 runs (6 atoms, 48 k-points): from 12 s (bands at 80 k-points) to 14 s (bands at 62 k-points) on 4 vCPUs (Intel Xeon), summing to 38 s.", "HSE06 single point with band energies (6 atoms, 32 k-points, bands at 4 k-points): 11 s on 16 vCPUs (Intel Xeon).", "r²SCAN+SOC single point with band energies (6 atoms, 48 k-points, with a search for the band edges over many further k-points): 14 s on 16 vCPUs (Intel Xeon).", "r²SCAN+SOC single point with independent-particle optics (6 atoms, 72 k-points, 4,608-point k-mesh for the optics, 126 bands): 7.8 min on 16 vCPUs (Intel Xeon).", "r²SCAN single point with independent-particle optics (6 atoms, 72 k-points, 4,608-point k-mesh for the optics, 63 bands): 31 s on 16 vCPUs (Intel Xeon).", "r²SCAN single point with independent-particle optics (6 atoms, 72 k-points, 63 bands, k·p interpolation between the k-points): 46 s on 4 vCPUs (Intel Xeon).", "Together these used 2.4 vCPU-hours."]}}